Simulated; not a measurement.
{"material": "amorphous In₅₅Sn₂₄Ga₂₁ oxide", "family": "amorphous oxide semiconductors", "design": {"base": "In", "second": "Sn", "second_percent": 24, "third": "Ga", "third_percent": 21, "fourth": null, "fourth_percent": 0}, "nominal_atomic_percent": {"Ga": 8.02, "In": 20.99, "O": 61.83, "Sn": 9.16}, "method": "One cell of this glass, which learned potentials quenched from the melt and DFT then relaxed. One cell's values scatter about the glass's. Springs kept the hot anions from pairing. So fast a quench leaves more disorder than a real glass has, and the composition may really crystallise or unmix. VASP then calculated the cells in r²SCAN+rVV10 at one k-point, without spin. A cell counts as relaxed if no force is over 0.15 eV/Å. A learned potential proposes how the ions follow a strain or a field, and directions in which it slides are pinned. That can leave one cell's modulus a fifth too high. The moduli are Voigt's averages, an upper bound. Neighbours are counted within 1.32 times the cation's usual distance to its three nearest anions, and their means are over the cations. The mean bond length averages each kind of bond's median. The formation energy is from the elements' crystals and molecules, whose runs had their own cutoff and k-meshes, with no correction. The electrons' responses are plain r²SCAN's. The spectrum is of independent electrons on a finer mesh, with the empty bands raised by HSE06's shift. Tauc's line is fitted where α is 30,000 to 200,000 per cm, and no gap is given where it ends well below the cells' lowest transitions. The index is at 633 nm, from ε∞ in a finite field, with that spectrum's dispersion.", "check_against_measurements": {"summary": "Against measurements on dense films and bulk glasses of oxides and oxynitrides, this method's mean error, and its root-mean-square error in a change, were: density 1% low and 5% (45 cases); Young's modulus 18% low and 21% (29 cases); index 1% high and 3% (34 cases); dielectric constant κ 3% low and 37% (76 cases); Tauc gap 13% low and 23% (31 cases, and 1 with no value). Over amorphous materials of all sorts, they were 1% high and 2% for 50 bond lengths, and 1% high and 13% for 53 coordination numbers. No formation energy or thermal conductivity was compared.", "properties": {"density": {"bar": "met", "least_change_taken_as_resolved": "12%"}, "Young's modulus": {"bar": "missed, with an error in a change of 21% (23% among films), against a bar of 11% and 64% for predicting no change", "least_change_taken_as_resolved": "26%"}, "refractive index": {"bar": "missed, with an error in a change of 4.1% among films, against a bar of 3.5% and 19% for predicting no change", "least_change_taken_as_resolved": "7%"}, "dielectric constant κ": {"bar": "missed, with an error in a change of 37% (45% among films), against a bar of 15% and 90% for predicting no change", "least_change_taken_as_resolved": "57%"}, "mean bond length": {"bar": "missed, with an error in a change of 2.7% among films, against a bar of 2% and 22% for predicting no change", "least_change_taken_as_resolved": "4%"}, "mean coordination number": {"bar": "missed, with an error in a change of 13% (15% among films), against a bar of 10% and 69% for predicting no change", "least_change_taken_as_resolved": "17%"}}}, "atoms_in_the_cell": {"Ga": 8, "In": 20, "O": 60, "Sn": 9}, "density_g_per_cm3": 6.656, "youngs_modulus_gpa": 107.845, "mean_coordination": 5.514, "mean_bond_length_angstrom": 2.088, "formation_energy_ev_per_atom": -1.835, "bulk_modulus_gpa": 109.615, "shear_modulus_gpa": 40.36, "failures": [], "structure_from_the_learned_potential": {"cubic_cell_side_angstrom": 10.677, "positions_angstrom": {"Ga": [[2.121, 8.205, 0.855], [10.1, 4.421, 3.87], [4.73, 5.802, 5.274], [8.033, 0.232, 10.537], [4.394, 3.41, 2.247], [3.401, 0.631, 1.248], [7.796, 7.295, 10.193], [2.926, 7.061, 9.098]], "In": [[9.022, 8.805, 2.329], [9.536, 1.073, 3.912], [6.832, 8.654, 4.911], [6.095, 4.642, 8.609], [7.125, 3.299, 5.131], [1.736, 10.008, 3.798], [6.065, 8.222, 7.851], [10.45, 5.683, 1.069], [0.317, 0.691, 0.597], [2.363, 3.469, 9.963], [5.561, 9.015, 0.649], [5.422, 1.394, 9.421], [4.7, 6.0, 0.564], [9.929, 8.499, 5.694], [1.145, 5.116, 6.756], [7.757, 3.19, 1.163], [10.322, 8.689, 8.896], [6.915, 5.838, 2.722], [2.744, 10.204, 9.077], [0.983, 1.337, 7.219]], "O": [[9.762, 1.696, 7.99], [8.718, 4.79, 2.101], [3.467, 9.827, 5.213], [9.251, 9.61, 7.309], [6.998, 9.039, 9.729], [10.617, 2.765, 3.064], [9.311, 7.426, 0.765], [3.423, 5.346, 9.707], [6.527, 1.496, 0.611], [10.479, 10.404, 2.464], [8.86, 9.67, 4.403], [2.062, 10.121, 0.577], [7.375, 1.03, 8.922], [10.346, 6.596, 6.193], [0.331, 5.858, 3.152], [10.074, 4.522, 7.799], [5.746, 2.194, 6.323], [6.536, 7.095, 0.982], [0.733, 0.984, 5.085], [6.14, 10.521, 4.35], [9.003, 6.974, 8.792], [0.325, 4.101, 10.437], [3.938, 0.909, 7.689], [3.625, 2.463, 0.763], [6.384, 10.061, 6.807], [1.813, 6.285, 1.042], [3.224, 2.037, 5.395], [5.93, 4.856, 4.296], [7.346, 4.345, 7.079], [4.526, 4.878, 6.86], [7.832, 4.051, 9.867], [1.227, 8.611, 5.241], [2.29, 1.045, 2.743], [7.476, 10.034, 1.562], [5.098, 2.177, 3.348], [1.512, 1.524, 9.678], [4.388, 10.578, 10.263], [2.094, 8.267, 2.692], [3.845, 7.885, 0.036], [7.759, 7.53, 3.473], [3.864, 8.506, 8.049], [9.24, 1.884, 0.208], [5.051, 7.589, 5.787], [4.327, 6.349, 2.574], [9.653, 10.01, 10.344], [2.16, 6.725, 7.456], [4.693, 10.25, 2.091], [6.153, 6.576, 9.181], [5.814, 4.328, 1.401], [2.909, 6.279, 4.987], [4.676, 3.201, 8.948], [2.817, 4.056, 3.02], [1.203, 10.005, 7.783], [7.624, 7.461, 6.475], [8.384, 1.644, 5.594], [2.03, 3.294, 7.703], [0.85, 3.939, 5.143], [7.816, 2.06, 3.037], [8.681, 4.729, 4.948], [1.44, 8.053, 9.75]], "Sn": [[2.963, 8.086, 6.146], [4.815, 0.482, 5.762], [2.36, 6.185, 3.028], [8.15, 0.554, 7.183], [3.934, 2.987, 7.022], [8.704, 5.77, 6.901], [6.277, 0.777, 2.586], [1.788, 2.557, 4.014], [9.572, 3.243, 9.254]]}}, "structure_relaxed_by_dft": {"cubic_cell_side_angstrom": 10.68, "positions_angstrom": {"Ga": [[2.12, 8.206, 0.86], [10.082, 4.419, 3.84], [4.715, 5.807, 5.235], [8.037, 0.221, 10.534], [4.403, 3.418, 2.269], [3.41, 0.639, 1.245], [7.794, 7.288, 10.199], [2.934, 7.061, 9.106]], "In": [[9.038, 8.807, 2.333], [9.537, 1.069, 3.917], [6.834, 8.656, 4.915], [6.076, 4.661, 8.604], [7.11, 3.297, 5.131], [1.738, 10.011, 3.803], [6.069, 8.237, 7.862], [10.469, 5.692, 1.044], [0.324, 0.708, 0.61], [2.377, 3.478, 9.957], [5.569, 9.022, 0.654], [5.428, 1.398, 9.417], [4.7, 6.01, 0.604], [9.935, 8.507, 5.709], [1.145, 5.123, 6.741], [7.759, 3.184, 1.149], [10.324, 8.687, 8.913], [6.968, 5.823, 2.736], [2.749, 10.209, 9.083], [0.987, 1.324, 7.227]], "O": [[9.765, 1.698, 7.981], [8.745, 4.779, 2.084], [3.461, 9.833, 5.223], [9.251, 9.612, 7.327], [7.016, 9.051, 9.742], [10.62, 2.753, 3.045], [9.32, 7.427, 0.762], [3.463, 5.349, 9.712], [6.525, 1.492, 0.612], [10.489, 10.407, 2.471], [8.855, 9.681, 4.421], [2.066, 10.127, 0.576], [7.381, 1.035, 8.92], [10.337, 6.584, 6.156], [0.319, 5.868, 3.134], [10.072, 4.52, 7.786], [5.747, 2.194, 6.342], [6.541, 7.094, 1.002], [0.733, 0.981, 5.093], [6.134, 10.517, 4.351], [9.01, 6.965, 8.793], [0.338, 4.104, 10.424], [3.921, 0.907, 7.686], [3.63, 2.476, 0.77], [6.379, 10.074, 6.817], [1.843, 6.259, 1.038], [3.231, 2.048, 5.383], [5.924, 4.844, 4.276], [7.335, 4.346, 7.075], [4.523, 4.878, 6.836], [7.829, 4.053, 9.859], [1.228, 8.618, 5.255], [2.293, 1.049, 2.746], [7.484, 10.031, 1.572], [5.119, 2.176, 3.368], [1.522, 1.529, 9.683], [4.403, 10.579, 10.265], [2.06, 8.26, 2.699], [3.853, 7.892, 0.053], [7.77, 7.536, 3.475], [3.868, 8.51, 8.057], [9.248, 1.888, 0.201], [5.043, 7.591, 5.778], [4.316, 6.35, 2.618], [9.674, 10.016, 10.362], [2.139, 6.737, 7.47], [4.698, 10.255, 2.102], [6.153, 6.592, 9.187], [5.826, 4.333, 1.411], [2.879, 6.28, 5.0], [4.671, 3.201, 8.943], [2.821, 4.059, 3.041], [1.2, 9.992, 7.794], [7.614, 7.461, 6.485], [8.378, 1.651, 5.591], [2.026, 3.301, 7.7], [0.836, 3.947, 5.128], [7.829, 2.057, 3.027], [8.653, 4.737, 4.917], [1.431, 8.035, 9.768]], "Sn": [[2.962, 8.088, 6.157], [4.813, 0.487, 5.763], [2.341, 6.185, 3.038], [8.155, 0.556, 7.181], [3.927, 2.992, 7.018], [8.7, 5.767, 6.891], [6.29, 0.774, 2.591], [1.779, 2.557, 4.016], [9.578, 3.246, 9.249]]}}, "run_times": ["melt and quench on the learned potential PET-MAD-S 1.6 (with VASP's single points, to correct its pressure), 6 runs (97 to 102 atoms): 2,936 to 5,399 s each on 16 vCPUs (AMD EPYC).", "r²SCAN+rVV10 relaxation in VASP, 6 runs (97 to 102 atoms): 795 to 4,966 s each on 16 vCPUs (AMD EPYC, Intel Xeon).", "r²SCAN response to a field in VASP, 4 runs (97 to 102 atoms): 1,928 to 2,865 s each on 16 vCPUs (AMD EPYC, Intel Xeon).", "r²SCAN+rVV10 force constants in VASP, 4 runs (97 to 102 atoms): 1,728 to 2,292 s each on 16 vCPUs (AMD EPYC, Intel Xeon).", "r²SCAN+rVV10 elastic constants in VASP, 6 runs (97 to 102 atoms): 2,258 to 3,726 s each on 16 vCPUs (AMD EPYC, Intel Xeon).", "HSE06 levels in VASP, 4 runs (97 to 102 atoms): 295 to 510 s each on 16 vCPUs (AMD EPYC, Intel Xeon).", "r²SCAN optical spectrum in VASP, 4 runs (97 to 102 atoms): 1,270 to 1,786 s each on 16 vCPUs (AMD EPYC, Intel Xeon)."]}